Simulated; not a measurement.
{"formula": "NdSb", "space_group": "Fm-3m", "property": "Bader charges", "method": {"name": "r²SCAN+rVV10, with Bader's analysis of the density", "program": "our DFT code", "known_error": "In our tests on ten compounds of lanthanides with 4f in the core, our DFT code's charge on the lanthanide was 0.03 to 0.08 e higher than VASP's, and no other element's differed by more."}, "notes": ["A Bader charge is not an oxidation state: in a salt it's usually smaller, and in an alloy it also counts how the atoms share the space.", "Our own script averages the atoms' charges, and gives any maximum of the density on a bond between two like atoms of a non-metal or metalloid to those atoms.", "Electrons between the atoms, as in an electride, count as an atom's unless the density has a maximum there.", "The values leave out spin–orbit coupling.", "The remaining notes are on the crystal's structure and ground state.", "Nd is calculated as trivalent, with its 4f electrons held in the core, so their moment and levels are left out. Its PAW file is pslibrary's, regenerated with an added f projector that was set by agreement with VASP.", "The ground state's values with spin–orbit coupling are our DFT code's without it, plus the changes that VASP finds in r²SCAN, since our DFT code can't add it with our PAW files that hold 4f electrons in the core."], "values": {"mean_charges_e": {"Nd": 1.59, "Sb": -1.59}, "mean_basin_volumes_Å3": {"Nd": 21.9, "Sb": 42.7}}, "structure": {"cell": {"a": 6.37}, "sites": [["Nd", "4a", 0, 0, 0], ["Sb", "4b", 0.5, 0.5, 0.5]], "relaxed_in": "r²SCAN+rVV10", "starting_structure": "a measured one from the Crystallography Open Database"}, "ground_state": {"method": "r²SCAN+rVV10", "program": "our DFT code", "energy_above_hull_meV_per_atom": 0, "magnetic_order_without_4f_moments": "none"}, "run_times": {"this_property": ["Our DFT code, r²SCAN+rVV10 single point with Bader charges (2 atoms, 15×15×15 k-mesh): 8 s on 4 vCPUs (AMD EPYC)."]}}